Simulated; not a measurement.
{"title": "Dissociative adsorption, on bare Ta(110): SiH₂Cl₂ dissociates at its bond to Cl", "sort": "dissociative adsorption", "process": "Steps of this sort occur in chemical vapour and atomic layer deposition. These molecules and this surface are one of many combinations that were calculated for comparison, and need not be a working process.", "equation": "SiH₂Cl₂ → SiH₂Cl* + Cl*", "notation": "A star marks what is bound to the surface.", "surface": "bare Ta(110)", "molecules": ["SiH₂Cl₂, dichlorosilane (DCS)"], "series": [{"series": "on several surfaces: SiH₂Cl₂ dissociates at its bond to Cl", "what_changes": "the surface", "here": "bare Ta(110)"}, {"series": "on bare Ta(110): a precursor of Si dissociates at its bond to Cl", "what_changes": "the rest of the precursor", "here": "SiH₂Cl₂"}, {"series": "on bare Ta(110): SiH₂Cl₂ loses one Cl after another, the first as it arrives from the gas", "what_changes": "the number of ligands already lost", "here": 0}], "method": {"slab": "The slab was cut from the bulk crystal, with 4 atomic layers. The lowest 2 are held at the bulk's places. The cell has r²SCAN+rVV10's own lattice constants. For this record DFT relaxed all but the 32 held atoms of the slab's 64 (Ta₆₄), in a periodic cell of 11.41 by 11.41 Å at 109° (1.23 nm²) that is 25 Å high.", "dft": "Plane-wave PAW DFT in our DFT code, with a cutoff of 510 eV (around which the plane waves fade out), a 3×3 mesh of k-points shifted from Γ by 0.5 and 0.5 of a step, Gaussian smearing of 0.2 eV and a dipole correction. Each gas is one molecule in a box, at the same cutoff. Structures were converged on r²SCAN+rVV10's own forces, to 0.03 eV/Å unless a doubt says otherwise, by our optimiser, in which a learned potential only chooses the next point. Each energy is then a single point with a search for lower electronic states, magnetic ones included. The values in rev-vdW-DF2 and RPBE are such single points on r²SCAN+rVV10's structures, and not those methods' own minima or saddles. RPBE has no dispersion term, so can put a state that dispersion binds, as it does a large adsorbed molecule, far too high.", "search": "Paths were searched with the potential PET-MAD (PET-MAD-S 1.6, learned from r²SCAN without spin), with D3(BJ) added. From 8 choices of reacting atoms it relaxed 160 poses with the bonds half made, tried to climb from 32 of them to saddles, and drove the bonds from 20 other starts, and found 14 paths, repeats included. The choices were of these sorts: over one Ta atom; with the molecule's Si brought to a Ta atom bonded to ten Ta, and its Cl to a Ta atom bonded to ten Ta; with only the ligand brought to a Ta atom bonded to ten Ta. A second learned potential made 147 further searches for saddles and relaxed 200 poses of the adsorbed gas. One of the lowest paths was then tried in DFT. A lower path, or another reaction altogether, may exist. Any barrier between the gas and the path's start wasn't searched for in DFT.", "zero_point_terms": "They are harmonic, from the vibrations of 6 atoms at and around the reacting bonds, with all the others held. Each is for r²SCAN+rVV10's own states, and needn't suit a method whose value is between others."}, "known_errors": ["This sort of step missed our check against measurements. Against 10 barriers from the gas to the dissociation of H₂, CH₄ and NH₃ on elemental metals, derived from experiments, r²SCAN+rVV10 was off by 0.34 eV on average (55% of their mean size), and too low in 9. Of 24 differences over 0.3 eV between those cases, r²SCAN+rVV10 had the right sign in 24, and was off by 0.26 eV (35%) on average. Most of the references are for a rigid face, where ours relaxes. That of H₂ on Ru is on the way in from the gas, where ours is a later saddle. No precursor was checked.", "In 97 random steps of this kind, searched with one potential, a second search with twice the tries found a path more than 0.1 eV lower, or one with no barrier, in 16, where barriers averaged 0.9 eV. Three slower ones hadn't ended, and neither search can find a mechanism that wasn't among its routes.", "On our structures, mostly of non-metals, VASP's single points repeated 133 of r²SCAN+rVV10's barriers to 0.008 eV on average (1% of their mean size), and 159 reaction energies to 0.012 eV (1%). A finer k-mesh moved such values by under 0.01 eV on average (under 1%), and by 0.17 eV at most.", "Energies are electronic ones, extrapolated to no smearing, with no zero-point, thermal or entropy terms and no spin–orbit coupling. They hold for this slab and coverage, and the slab's size wasn't varied for this case."], "doubts": ["Some of these results are doubtful; see the notes after them."], "reacting_bonds": {"site_and_mechanism": "with only the ligand brought to a Ta atom bonded to ten Ta (as the search began, since a pair that it drew together doesn't meet on the path)", "bonds_to_break": ["Si65–Cl68"], "pairs_that_the_search_drew_together": ["Cl68–Ta50"]}, "outcome": "No barrier was found along this path. DFT followed it downhill to the reacted state. It starts 0.29 eV below the reactants apart, with the gas's nearest atom 4.3 Å from one of the surface's.", "values": [{"quantity": "barrier from the path's start to its end", "definition": "No saddle was found, in r²SCAN+rVV10. The other methods didn't test that.", "eV": {"r²SCAN+rVV10": 0.0}}, {"quantity": "reaction energy, with further reactions", "definition": "The energy of the path's end less that of the reactants apart. It's negative where the step releases energy. The product is the minimum in which this path ends, and may not be the lowest. It isn't that of the equation as written, since other bonds have changed too (in the path's end, Ta49–Si65, Ta50–Si65, Ta57–H67, Ta58–Cl69, Ta60–H67, Ta61–Si65, Ta61–H67, Ta62–Si65 and 2 more formed, and Si65–H67 and Si65–Cl69 parted).", "eV": {"r²SCAN+rVV10": -6.51, "rev-vdW-DF2": -5.63, "RPBE": -4.43}, "agreement": "The slab's 2 methods with dispersion agree on the sign, and span 0.88 eV, or 14% of r²SCAN+rVV10's value. RPBE, without dispersion, has the same sign as r²SCAN+rVV10.", "zero_point_term_to_add_eV": {"r²SCAN+rVV10": -0.05}}, {"quantity": "reaction energy to the lowest product found", "definition": "The same equation's energy, to the lowest product of a separate search over sites and conformers, which a learned potential proposed and DFT relaxed. No path to that product was calculated. This case's series take this value. Its route or site, before it relaxed: with the molecule's Si brought to a Ta atom bonded to ten Ta, and its Cl to a Ta atom bonded to ten Ta. In it Si65 is bonded to H66, H67, Cl68, Ta51, Ta50 and Ta55; Cl69 is bonded to Ta63, Ta58 and Ta62.", "eV": {"r²SCAN+rVV10": -4.17, "rev-vdW-DF2": -3.56, "RPBE": -2.65}, "agreement": "The slab's 2 methods with dispersion agree on the sign, and span 0.61 eV, or 15% of r²SCAN+rVV10's value. RPBE, without dispersion, has the same sign as r²SCAN+rVV10."}], "states": {"about": "All of these are r²SCAN+rVV10's, unless a key names another method. An atom's number is its place in the cell, and a bonded neighbour is any atom within about 1.3 times the sum of the covalent radii, which at a saddle can be a mere contact. Energies count from the surface before the step, with any arriving gas far away. Stiff vibrations are the harmonic ones above 1300 cm⁻¹, of the atoms around the reacting bonds alone. Where a molecule has no bound empty level, its LUMO is a state of its box. A d band's centre is taken from 10 eV below the Fermi level to 5 eV above. The dipole is the whole cell's, and is positive where its positive end is on top.", "in_order": [{"state": "the surface before the step", "is": "a minimum", "bonded_neighbours_Å": {"Ta50": "10 Ta at 2.78 to 3.30"}, "bader_charges_e": {"Ta50": -0.13}, "work_function_eV": 4.98, "d_band_centres_from_the_fermi_level_eV": {"Ta50": 0.65}, "dipole_e_Å": 0.04}, {"state": "the arriving gas", "is": "a molecule of SiH₂Cl₂", "lengths_Å": {"Si65–Cl68": 2.04}, "stiff_vibrations_per_cm": [2266, 2280], "bonded_neighbours_Å": {"Si65": "H67 1.47, H66 1.47, Cl68 2.04, Cl69 2.04", "Cl68": "Si65 2.04"}, "bader_charges_e": {"Si65": 2.91, "Cl68": -0.78}, "homo_lumo_gap_eV": {"r²SCAN+rVV10": 7.38}}, {"state": "the path's start", "is": "no minimum, but the point from which DFT's free relaxation began, as the potential's search placed it", "energy_eV": -0.29, "lengths_Å": {"Si65–Cl68": 2.04, "Cl68–Ta50": 4.31}}, {"state": "the path's end", "is": "a minimum", "energy_eV": -6.51, "lengths_Å": {"Si65–Cl68": 3.57, "Cl68–Ta50": 3.64}, "stiff_vibrations_per_cm": [2139], "bonded_neighbours_Å": {"Ta50": "Si65 2.53, 10 Ta at 2.73 to 3.58", "Si65": "H66 1.50, Ta61 2.51, Ta50 2.53, Ta62 2.75, Ta49 2.85", "Cl68": "Ta53 2.52, Ta54 2.55, Ta49 2.63"}, "bader_charges_e": {"Ta50": 0.09, "Si65": -0.06, "Cl68": -0.72, "sum over the atoms from the gas": -2.78}, "work_function_eV": 4.76, "dipole_e_Å": 0.19, "other_bonds_since_the_reactants": "Ta49–Si65, Ta49–Cl68, Ta50–Si65, Ta53–Cl68, Ta54–Cl68, Ta57–H67, Ta58–Cl69, Ta60–H67 and 5 more formed, and Si65–H67 and Si65–Cl69 parted"}]}, "structures": {"about": "Positions in Å of the reacting groups and the atoms that hold them, with the vacuum along +z. The slab is periodic in its plane, so two bonded atoms may be printed a cell apart. The minima and saddles are r²SCAN+rVV10's.", "the path's start": "Ta49 3.81 5.37 12.88; Ta50 2.85 8.07 12.88; Ta53 6.66 5.38 12.88; Ta54 5.71 8.07 12.87; Ta57 -1.91 5.38 12.87; Ta58 8.55 8.07 12.87; Ta60 -0.95 2.69 12.87; Ta61 0.95 5.37 12.87; Ta62 -0.01 8.07 12.88; Ta63 -0.95 10.76 12.87; Si65 1.54 5.84 17.75; H66 1.55 5.95 19.22; H67 1.60 4.44 17.29; Cl68 3.14 6.86 17.00; Cl69 -0.19 6.67 17.05", "the path's end": "Ta49 3.73 5.39 13.02; Ta50 2.91 8.19 12.87; Ta53 6.71 5.31 12.92; Ta54 5.75 8.10 12.96; Ta57 -1.93 5.36 12.86; Ta58 8.53 8.03 12.93; Ta60 -0.94 2.66 12.91; Ta61 0.88 5.25 12.93; Ta62 0.08 8.01 13.00; Ta63 -0.91 10.82 12.93; Si65 1.86 6.76 14.68; H66 1.95 6.82 16.17; H67 -0.58 4.34 13.98; Cl68 5.40 6.37 14.80; Cl69 -1.49 9.12 14.76"}, "notes_on_the_results": {"doubts": ["By the path's end, Ta49–Si65, Ta50–Si65, Ta57–H67, Ta58–Cl69, Ta60–H67, Ta61–Si65, Ta61–H67, Ta62–Si65 and 2 more formed, and Si65–H67 and Si65–Cl69 parted too. The equation doesn't show that, and the energies include it.", "The program warned of the electronic state or energy of the path's start (density in vacuum)."]}, "run_times": ["search for the step's paths with the learned potential PET-MAD and D3(BJ) (69 atoms): 1,656 s on 16 vCPUs (AMD EPYC).", "first guesses at the step's saddles with the learned potential PET-MAD and D3(BJ) (69 atoms): 239 s on 16 vCPUs (AMD EPYC).", "searches for saddles and their ends with a learned potential, and not DFT, 3 runs (69 atoms): 28 to 163 s each on one shared H100.", "turning groups about their bonds, with no energies: 3 s on 4 vCPUs (AMD EPYC).", "relaxations with a learned potential, and not DFT, 2 runs (69 atoms): 29 to 47 s each on one shared H100.", "checks of the proposed structures with the learned potential PET-MAD and D3(BJ) (69 atoms): 120 s on 8 vCPUs (AMD EPYC).", "r²SCAN+rVV10 relaxation in our DFT code, with the learned potential PET-MAD choosing the steps, 6 runs (64 to 69 atoms): 187 to 5,956 s each on 16 vCPUs (AMD EPYC, Intel Xeon).", "r²SCAN+rVV10 single point in our DFT code, with a search for lower electronic states, 8 runs (64 to 69 atoms): 1,110 to 3,565 s each on 16 vCPUs (AMD EPYC, Intel Xeon).", "r²SCAN+rVV10 relaxation of a molecule in our DFT code, with the learned potential PET-MAD choosing the steps (5 atoms): 16 s on 8 vCPUs (AMD EPYC).", "r²SCAN+rVV10 single point of a molecule in our DFT code, with a search for lower electronic states (5 atoms): 19 s on 8 vCPUs (AMD EPYC).", "r²SCAN+rVV10 search for saddles and their ends in our DFT code, with the learned potential PET-MAD choosing the steps (69 atoms): 4,123 s on 16 vCPUs (AMD EPYC).", "search for the lowest product with the learned potential PET-MAD and D3(BJ) (69 atoms): 186 s on 16 vCPUs (Intel Xeon).", "rev-vdW-DF2 single point in our DFT code, with a search for lower electronic states, 3 runs (64 to 69 atoms): 635 to 1,206 s each on 16 vCPUs (AMD EPYC, Intel Xeon).", "RPBE single point in our DFT code, with a search for lower electronic states, 3 runs (64 to 69 atoms): 520 to 1,849 s each on 16 vCPUs (AMD EPYC, Intel Xeon).", "rev-vdW-DF2 single point of a molecule in our DFT code, with a search for lower electronic states (5 atoms): 14 s on 8 vCPUs (AMD EPYC).", "RPBE single point of a molecule in our DFT code, with a search for lower electronic states (5 atoms): 9 s on 8 vCPUs (AMD EPYC).", "r²SCAN+rVV10 force constants by finite differences in our DFT code, 2 runs (64 to 69 atoms): 456 to 4,533 s each on 16 vCPUs (AMD EPYC, Intel Xeon).", "r²SCAN+rVV10 force constants by finite differences in our DFT code (5 atoms): 112 s on 8 vCPUs (AMD EPYC)."]}